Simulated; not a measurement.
{"material": "amorphous Zr₀.₉Ti₀.₁O₂ on monolayer MoSe₂", "family": "amorphous insulators on monolayer channels", "design": {"channel": "MoSe2", "host": "Zr", "guest": "Ti", "share": 0.1, "nitrogen": 0}, "what": "one cell of amorphous Zr₀.₉Ti₀.₁O₂", "formula": "Ti3Zr30O66", "method": "Quenched from the melt with the learned potential PET-MAD, which also gave the vibrations, and relaxed with its cell in r²SCAN (our DFT code). The gap with vibrations is from one snapshot, so its difference from the gap at rest is noisy. A gap is at Γ. It passes over one filled level for every 20 anions, and up to as many empty ones that are spread over fewer than ten atoms. The optical permittivity is from r²SCAN in VASP.", "check_against_measurements": {"summary": "This method failed its check, against 20 barriers for holes by photoemission on MoS₂ and WS₂ of one or more layers. A change of insulator was 1.31 eV off (root mean square), where 0.5 was allowed and predicting no change gives 1.28. The values were 1.0 eV off, and the worst, one each of TiO₂ and ZnO, 2.5 eV. Three changes of channel on silica were 0.95 eV off, against 0.57. Six conduction edges by internal photoemission were from 0.4 eV too low to 1.4 eV too high. These figures are from before hydrogen was tethered to the anions in the melt. The channel's gap, which the barrier for electrons subtracts, is unchecked, as are the density, the permittivity and the bonds.", "properties": {}}, "caveats": ["By our own rule, a cell is partly crystallised if its cations' strongest Bragg peak is over half a perfect crystal's. Glassy ones have 0.15 to 0.4 of it, and some lie between.", "The hybrid's gaps of these glasses can miss those of real films by about 2 eV either way. Silica's is 9.9 eV against a measured 8.9 (Afanas'ev and Stesmans, 2000)."], "quench_ps": 14.4, "partly_crystallised": false, "density_g_cm3": 5.126, "optical_permittivity_zz": 4.632, "gap_ev": {"r2scan": 3.912, "hse06": 5.16, "dielectric_dependent_pbe0": 5.593, "dielectric_dependent_pbe0_with_vibrations": 5.614}, "cations": {"Ti": {"anions_around": 6.0, "median_bond_angstrom": 1.964}, "Zr": {"anions_around": 6.567, "median_bond_angstrom": 2.127}}, "largest_force_left_ev_angstrom": 0.046, "structure_from_learned_potential": {"lattice_angstrom": [[10.852, 0.0, 0.0], [0.0, 10.852, 0.0], [0.0, 0.0, 10.852]], "sites_fractional": [["O", 0.0342, 0.0708, 0.9785], ["Zr", 0.0833, 0.5528, 0.8374], ["O", 0.905, 0.779, 0.4657], ["O", 0.8603, 0.379, 0.8064], ["Zr", 0.7821, 0.5458, 0.8793], ["Zr", 0.7264, 0.4081, 0.5668], ["O", 0.6457, 0.4496, 0.763], ["Zr", 0.0361, 0.8935, 0.3876], ["O", 0.691, 0.8114, 0.5761], ["O", 0.1884, 0.2798, 0.4732], ["Zr", 0.2159, 0.0308, 0.9745], ["O", 0.46, 0.854, 0.8337], ["O", 0.6958, 0.8898, 0.941], ["O", 0.3668, 0.1383, 0.9549], ["O", 0.5167, 0.0934, 0.2016], ["Zr", 0.3694, 0.8275, 0.4729], ["Zr", 0.4375, 0.2508, 0.0994], ["Zr", 0.5505, 0.7103, 0.2428], ["O", 0.6058, 0.535, 0.2813], ["Zr", 0.1798, 0.1583, 0.3404], ["O", 0.048, 0.0391, 0.2585], ["O", 0.3744, 0.7011, 0.3205], ["O", 0.1621, 0.4205, 0.9637], ["Ti", 0.0462, 0.426, 0.1058], ["O", 0.3298, 0.9852, 0.3611], ["O", 0.4618, 0.6414, 0.087], ["O", 0.6563, 0.689, 0.7853], ["O", 0.132, 0.0332, 0.4813], ["O", 0.3682, 0.4061, 0.1892], ["O", 0.1904, 0.9226, 0.8311], ["O", 0.7493, 0.7572, 0.254], ["O", 0.8317, 0.1363, 0.8377], ["Zr", 0.7349, 0.4158, 0.1864], ["O", 0.7177, 0.6449, 0.0313], ["O", 0.2763, 0.9114, 0.1009], ["O", 0.964, 0.2971, 0.0156], ["O", 0.5028, 0.244, 0.4454], ["O", 0.5262, 0.8663, 0.1181], ["O", 0.9454, 0.8024, 0.0088], ["Zr", 0.1879, 0.4418, 0.5644], ["Zr", 0.1802, 0.0445, 0.6632], ["Zr", 0.8828, 0.9384, 0.9139], ["Ti", 0.5717, 0.8655, 0.696], ["O", 0.0002, 0.1295, 0.6733], ["O", 0.6679, 0.0642, 0.4872], ["O", 0.3376, 0.1434, 0.6511], ["Zr", 0.8477, 0.7256, 0.6311], ["O", 0.2936, 0.1415, 0.1827], ["Zr", 0.1843, 0.6252, 0.3327], ["Zr", 0.9967, 0.2472, 0.8286], ["O", 0.7222, 0.2339, 0.6438], ["O", 0.647, 0.0128, 0.7205], ["O", 0.6086, 0.1754, 0.9971], ["O", 0.548, 0.8416, 0.3776], ["O", 0.7379, 0.3418, 0.397], ["O", 0.3528, 0.4217, 0.6893], ["O", 0.9033, 0.4974, 0.2046], ["Zr", 0.8238, 0.0643, 0.6339], ["Zr", 0.6915, 0.2683, 0.8525], ["O", 0.0784, 0.2851, 0.2217], ["O", 0.4752, 0.9491, 0.5857], ["O", 0.7976, 0.2367, 0.2036], ["Ti", 0.385, 0.9784, 0.2067], ["O", 0.41, 0.3775, 0.9538], ["O", 0.0831, 0.5384, 0.4529], ["O", 0.4252, 0.6171, 0.8601], ["O", 0.1869, 0.6223, 0.6909], ["Zr", 0.8957, 0.6875, 0.1412], ["Zr", 0.7361, 0.8846, 0.4007], ["O", 0.179, 0.1741, 0.8217], ["O", 0.0908, 0.392, 0.7257], ["O", 0.5726, 0.3126, 0.2224], ["O", 0.2573, 0.876, 0.626], ["O", 0.1676, 0.5446, 0.1623], ["Zr", 0.527, 0.1322, 0.6051], ["O", 0.0307, 0.7473, 0.2545], ["Zr", 0.9527, 0.1554, 0.1397], ["O", 0.713, 0.4012, 0.0005], ["Zr", 0.5605, 0.7407, 0.9519], ["O", 0.7216, 0.0102, 0.2629], ["O", 0.5601, 0.4841, 0.5291], ["O", 0.8859, 0.0006, 0.4674], ["O", 0.318, 0.4987, 0.4309], ["O", 0.8834, 0.9022, 0.7254], ["Zr", 0.343, 0.2693, 0.8078], ["Zr", 0.6511, 0.0127, 0.0806], ["Zr", 0.2906, 0.7581, 0.7745], ["Zr", 0.4943, 0.5457, 0.6991], ["O", 0.437, 0.7137, 0.6267], ["Zr", 0.6584, 0.1757, 0.333], ["O", 0.1846, 0.7869, 0.4293], ["O", 0.9567, 0.5481, 0.9937], ["O", 0.9221, 0.6433, 0.7858], ["O", 0.8317, 0.0317, 0.068], ["O", 0.8256, 0.5533, 0.5776], ["Zr", 0.4726, 0.4197, 0.3621], ["O", 0.5218, 0.2327, 0.7661], ["Zr", 0.3197, 0.5294, 0.0305], ["O", 0.2082, 0.6612, 0.9277]]}, "structure_after_r2scan": {"lattice_angstrom": [[10.879, 0.29, -0.139], [0.29, 10.802, 0.038], [-0.139, 0.038, 10.86]], "sites_fractional": [["O", 0.0395, 0.0471, 0.9864], ["Zr", 0.0884, 0.5551, 0.8389], ["O", 0.9022, 0.7846, 0.4689], ["O", 0.8477, 0.377, 0.777], ["Zr", 0.7835, 0.544, 0.8743], ["Zr", 0.7327, 0.4064, 0.5818], ["O", 0.6352, 0.451, 0.765], ["Zr", 0.0318, 0.8977, 0.3882], ["O", 0.681, 0.8065, 0.5666], ["O", 0.1683, 0.2785, 0.4786], ["Zr", 0.2215, 0.0247, 0.9766], ["O", 0.4604, 0.8546, 0.8282], ["O", 0.7003, 0.89, 0.9415], ["O", 0.3599, 0.1449, 0.9661], ["O", 0.5268, 0.096, 0.2062], ["Zr", 0.3704, 0.8263, 0.4732], ["Zr", 0.4401, 0.254, 0.1056], ["Zr", 0.5497, 0.7124, 0.2392], ["O", 0.6156, 0.5361, 0.2798], ["Zr", 0.1785, 0.1566, 0.3452], ["O", 0.0499, 0.0418, 0.2594], ["O", 0.3928, 0.6775, 0.3368], ["O", 0.1776, 0.4197, 0.9636], ["Ti", 0.0559, 0.4226, 0.1002], ["O", 0.3219, 0.9996, 0.3744], ["O", 0.4623, 0.6497, 0.0844], ["O", 0.6698, 0.6948, 0.7886], ["O", 0.1232, 0.0334, 0.4839], ["O", 0.3748, 0.4199, 0.1868], ["O", 0.1983, 0.92, 0.8317], ["O", 0.7447, 0.7565, 0.2576], ["O", 0.8304, 0.1351, 0.8382], ["Zr", 0.7359, 0.4207, 0.1733], ["O", 0.7177, 0.6321, 0.0358], ["O", 0.2947, 0.9236, 0.1177], ["O", 0.9788, 0.2896, 0.002], ["O", 0.5025, 0.252, 0.4436], ["O", 0.5392, 0.8646, 0.1091], ["O", 0.9387, 0.7866, 0.008], ["Zr", 0.1794, 0.4399, 0.5625], ["Zr", 0.1794, 0.0458, 0.6622], ["Zr", 0.885, 0.9331, 0.9163], ["Ti", 0.5724, 0.8661, 0.6954], ["O", 0.9934, 0.1272, 0.6706], ["O", 0.6599, 0.0605, 0.4869], ["O", 0.3295, 0.1471, 0.6545], ["Zr", 0.8438, 0.7223, 0.6293], ["O", 0.306, 0.157, 0.2025], ["Zr", 0.1905, 0.6211, 0.3322], ["Zr", 0.9898, 0.2486, 0.8165], ["O", 0.7033, 0.2271, 0.6492], ["O", 0.6433, 0.01, 0.7201], ["O", 0.6053, 0.1763, 0.9997], ["O", 0.527, 0.8674, 0.3522], ["O", 0.752, 0.3256, 0.4205], ["O", 0.3417, 0.4173, 0.6885], ["O", 0.9032, 0.4944, 0.1992], ["Zr", 0.8182, 0.0621, 0.6353], ["Zr", 0.6801, 0.2638, 0.8505], ["O", 0.08, 0.2849, 0.2144], ["O", 0.4705, 0.9503, 0.5841], ["O", 0.8058, 0.2435, 0.2047], ["Ti", 0.399, 0.99, 0.2294], ["O", 0.4172, 0.3785, 0.954], ["O", 0.0815, 0.5509, 0.4489], ["O", 0.4301, 0.6185, 0.8564], ["O", 0.1834, 0.6247, 0.6916], ["Zr", 0.8921, 0.6836, 0.1489], ["Zr", 0.7328, 0.8878, 0.4005], ["O", 0.1723, 0.1689, 0.8258], ["O", 0.0904, 0.3929, 0.7289], ["O", 0.5808, 0.3182, 0.2259], ["O", 0.2542, 0.8748, 0.6221], ["O", 0.1618, 0.5469, 0.16], ["Zr", 0.5185, 0.1366, 0.6018], ["O", 0.0226, 0.7521, 0.2577], ["Zr", 0.9556, 0.1544, 0.1316], ["O", 0.7225, 0.3943, 0.9898], ["Zr", 0.5657, 0.7451, 0.9511], ["O", 0.7347, 0.0134, 0.2633], ["O", 0.5627, 0.4845, 0.5299], ["O", 0.8794, 0.0053, 0.4672], ["O", 0.3105, 0.4852, 0.4334], ["O", 0.88, 0.8985, 0.7261], ["Zr", 0.3306, 0.2693, 0.8157], ["Zr", 0.6554, 0.0115, 0.0824], ["Zr", 0.2909, 0.7556, 0.7717], ["Zr", 0.4784, 0.5338, 0.6933], ["O", 0.4326, 0.7085, 0.6235], ["Zr", 0.6723, 0.182, 0.3385], ["O", 0.1933, 0.7902, 0.415], ["O", 0.958, 0.535, 0.9856], ["O", 0.922, 0.6359, 0.7823], ["O", 0.8334, 0.0341, 0.0655], ["O", 0.823, 0.5543, 0.5709], ["Zr", 0.4777, 0.4315, 0.3618], ["O", 0.5097, 0.2311, 0.7686], ["Zr", 0.3279, 0.5338, 0.028], ["O", 0.2099, 0.6648, 0.9273]]}, "run_times": ["r²SCAN and HSE06 on the channel in our DFT code, 2 runs (3 to 12 atoms): 10 to 58 s each on 16 vCPUs (AMD EPYC).", "melt, quench and vibrations of the glass with PET-MAD, 6 runs (99 atoms): 1,673 to 2,534 s each on 4 vCPUs (AMD EPYC, Intel Xeon).", "r²SCAN relaxation of the glass in our DFT code, 6 runs (99 atoms): 88 to 442 s each on 16 vCPUs (AMD EPYC, Intel Xeon).", "levels of the glass in our DFT code, once with HSE06 and twice with dielectric-dependent PBE0, 6 runs (99 atoms): 208 to 513 s each on 16 vCPUs (AMD EPYC, Intel Xeon).", "melt and quench of the film with PET-MAD, 16 runs (132 atoms): 1,542 to 2,679 s each on 4 vCPUs (AMD EPYC).", "relaxation of the sheet on the film with PET-MAD and D3, 16 runs (168 atoms): 608 to 863 s each on 4 vCPUs (AMD EPYC).", "r²SCAN+rVV10 relaxation of the stack in our DFT code, 16 runs (168 atoms): 90 to 227 s each on 16 vCPUs (AMD EPYC, Intel Xeon)."]}